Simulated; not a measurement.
{"formula": "Ca2ZnMnO5", "space_group": "Cmc2_1", "property": "orbital make-up of the electronic states", "method": {"name": "r²SCAN+U (U = 1.7 eV on Mn), with Löwdin's projections of the states", "program": "our DFT code", "known_error": "In our tests on eleven compounds of Cr to Ni, VASP's U, which acts on other orbitals than our DFT code's, gave the d states 1 to 9 points more of the valence edge, in one made the lowest empty state another band's, and moved the d states' centre up by up to 0.4 eV and the anion's p down by up to 0.6 in the five where those were compared, while another choice of orbitals often changes a share by 10 to 60% of itself."}, "notes": ["Our DFT code projects the states on free atoms' orbitals, made orthogonal by Löwdin's method, and our own script averages over energy, so counts and shares are approximate.", "A shell's centre is the mean energy of the middle 80% of its filled states, over all its element's atoms, and its marks are the means around their 10% and 90% points. Its count includes its share of the bonds, so a formally empty shell has one too.", "What a shell has below the lowest energy that is counted, as in the 2s bands of N, O and F, is left out, so its count can be short.", "In our tests against measurement (in arXiv:1505.05245 and arXiv:2007.11150), r²SCAN put the d states of Zn and Cd 1.6 to 3.2 eV too high.", "Energies are from the valence-band top, and states are counted down to −12 eV, or −17 for Zn 3d. A shell may have gaps between its marks, so its centre is a mean and needn't be a level. Weight in a distant band can pull a mark far out, and the centre too.", "The U lowers the filled states of the shell that it acts on and raises the empty ones, so these figures depend on its size.", "The shares of the highest filled and the lowest empty state are means over any states that are degenerate with them. Those within 0.3 eV can differ, since a flatter band nearby can outweigh that state.", "The rest of the states lies in shells that aren't named, such as most elements' outer s, or in no orbital, as between the atoms. Most metals' empty p shells aren't projected on, so their neighbours' counts and shares take in part of that weight.", "The empty d shell of Ca is projected on for the shares, and not for the counts.", "The d shell of Ca is wide enough to take in part of the neighbours' states, so its weight in the filled states can be too high.", "The remaining notes are on the crystal's structure and ground state.", "In our tests on oxides, the gap in r²SCAN with a U missed measured ones by 0.5 eV on average, and was about as often too wide as too narrow.", "r²SCAN+U can choose the wrong magnetic order, or give one to a crystal that really has none."], "caution": "The crystal's structure or ground state is in some doubt; see the notes after the results.", "structure": {"cell": {"a": 3.092, "b": 13.151, "c": 10.286}, "sites": [["Ca", "4a", 0, 0.0853, 0], ["Ca", "4a", 0, 0.1344, 0.3587], ["Zn", "4a", 0, 0.4496, 0.2125], ["Mn", "4a", 0, 0.2263, 0.6311], ["O", "4a", 0, 0.0797, 0.6037], ["O", "4a", 0, 0.2637, 0.0067], ["O", "4a", 0, 0.2905, 0.2472], ["O", "4a", 0, 0.366, 0.6622], ["O", "4a", 0, 0.4978, 0.8813]], "relaxed_in": "r²SCAN+U (U = 1.7 eV on Mn)", "starting_structure": "a calculated one from the Alexandria database"}, "values": {"filled_shells": {"Zn 3d": {"electrons_per_atom": 9.9, "centre_eV": -4.79, "lower_mark_eV": -5.7, "upper_mark_eV": -2.2}, "Mn 3d": {"electrons_per_atom": 4.8, "centre_eV": -4.18, "lower_mark_eV": -5.9, "upper_mark_eV": -1.7}, "O 2p": {"electrons_per_atom": 5.2, "centre_eV": -2.55, "lower_mark_eV": -5.1, "upper_mark_eV": -0.8}}, "shares_within_0.3_eV_of_the_valence_band_top_percent": {"O 2p": 78, "Zn 3d": 16, "Mn 3d": 3, "Ca 3d": 2, "the rest": 2}, "shares_within_0.3_eV_of_the_conduction_band_bottom_percent": {"Mn 3d": 49, "O 2p": 40, "Ca 3d": 4, "the rest": 7}, "shares_of_the_highest_filled_state_percent": {"O 2p": 79, "Zn 3d": 15, "Mn 3d": 4, "Ca 3d": 1, "the rest": 1}, "shares_of_the_lowest_empty_state_percent": {"Mn 3d": 51, "O 2p": 35, "Ca 3d": 5, "the rest": 8}, "other_spins_edge_below_the_valence_band_top_eV": 0.13, "other_spins_edge_above_the_conduction_band_bottom_eV": 1.29, "top_and_bottom_have_opposite_spins": false}, "ground_state": {"method": "r²SCAN+U", "program": "our DFT code", "energy_above_hull_meV_per_atom": 85, "magnetic_order": "ferromagnetic", "kind_of_order_is_decided_in_this_method": false}, "notes_on_the_results": {"notes": ["The remaining notes are on the crystal's structure and ground state.", "The magnetic order is undecided, since the lowest states are too close to rank with confidence.", "The gap depends on the order: in r²SCAN+U and on the same k-points, another state, with opposed spins and no net moment, has a gap that is 0.06 eV wider."]}, "run_times": {"this_property": ["Our DFT code, r²SCAN+U single point with density of states, 2 runs (18 atoms, 192 k-points, 1,944-point k-mesh for the density of states, spin-polarised): 2.7 to 2.8 min each on 16 vCPUs (AMD EPYC).", "Of these, the runs added for the analysis of the shells (methods run: r²SCAN+U) used 45 vCPU-minutes.", "Of these, the runs added for the analysis of the band edges (methods run: r²SCAN+U) used 43 vCPU-minutes.", "A calculation may also rest on runs that weren't added for it."]}}